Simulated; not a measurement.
{"formula": "NaTlTeF6", "space_group": "P-31c", "property": "band gap", "method": {"name": "HSE06, without phonons or spin–orbit coupling, but for the values that name the coupling", "program": "dft", "known_error": "In our tests on ten halides of Tl or Pb, HSE06 without spin–orbit coupling missed the measured gap by 0.3 eV on average, either way."}, "notes": ["HSE06's band edges were sought on its k-mesh, at points where the ground state's bands lie at or near their edges, and where its own levels pointed to a narrower gap. So a place that symmetry doesn't fix is usually taken from those bands, and is only rough.", "The change that spin–orbit coupling makes to the gap is from HSE06 made self-consistent with it.", "In our tests on five halides of Tl or Pb, HSE06's gap with the coupling was 0.4 to 1.0 eV narrower than the measured one.", "Coordinates of k are in the reciprocal axes of the conventional cell."], "values": {"band_gap_eV": 4.77, "gap_type": "indirect, but nearly direct", "valence_top_at": "Γ", "conduction_bottom_at": "near k = (0.57, −0.29, 0.42)", "least_direct_gap_eV": 4.79, "least_direct_gap_at": "Γ", "band_gap_with_spin_orbit_eV": 4.5, "least_direct_gap_with_spin_orbit_eV": 4.52}, "structure": {"cell": {"a": 5.939, "c": 11.474}, "sites": [["Na", "2c", "1/3", "2/3", 0.25], ["Tl", "2b", 0, 0, 0], ["Te", "2d", "2/3", "1/3", 0.25], ["F", "12i", 0.028, 0.388, 0.6499]], "relaxed_in": "r²SCAN", "starting_structure": "a calculated one from the Alexandria database"}, "ground_state": {"method": "r²SCAN", "program": "dft", "energy_above_hull_meV_per_atom": 94, "band_gap_eV": 4.02, "band_gap_with_spin_orbit_eV": 3.75, "magnetic_order": "none"}, "run_times": {"this_property": ["HSE06 single point with band energies, 2 runs (18 atoms, bands at 1 k-point): 10 s (12 k-points) and 28 s (32 k-points) on 16 vCPUs (Intel Xeon).", "HSE06+SOC single point with band energies (18 atoms, 12 k-points, bands at 1 k-point): 46 s on 32 vCPUs (Intel Xeon).", "Together these used 35 vCPU-minutes."]}}